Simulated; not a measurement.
{"formula": "Ba3YAs3", "space_group": "P2_1/c", "property": "orbital make-up of the electronic states", "method": {"name": "r²SCAN+rVV10, with Löwdin's projections of the states", "program": "our DFT code", "known_error": "In our tests on 61 crystals, our DFT code and VASP agreed within 0.05 eV on a centre and 1 point on a share nine times in ten, but another choice of orbitals often changes a share by 10 to 60% of itself, and typically moves a centre by 0.1 eV, or by 0.3 for an early metal's d and 0.7 for a metal's p."}, "notes": ["Our DFT code projects the states on free atoms' orbitals, made orthogonal by Löwdin's method, and our own script averages over energy, so counts and shares are approximate.", "A shell's centre is the mean energy of the middle 80% of its filled states, over all its element's atoms, and its marks are the means around their 10% and 90% points. Its count includes its share of the bonds, so a formally empty shell has one too.", "Energies are from the valence-band top, and states are counted down to −17 eV. A shell may have gaps between its marks, so its centre is a mean and needn't be a level. Weight in a distant band can pull a mark far out, and the centre too.", "The shares of the highest filled and the lowest empty state are means over any states that are degenerate with them. Those within 0.3 eV can differ, since a flatter band nearby can outweigh that state.", "The rest of the states lies in shells that aren't named, such as most elements' outer s, or in no orbital, as between the atoms. Most metals' empty p shells aren't projected on, so their neighbours' counts and shares take in part of that weight.", "The empty d shell of Ba is projected on for the shares, and not for the counts.", "The d shells of Ba and Y are wide enough to take in part of the neighbours' states, so their weight in the filled states can be too high.", "These states are calculated without spin–orbit coupling, which would split Ba 5p.", "The remaining notes are on the crystal's structure and ground state.", "The gap in r²SCAN+rVV10 is typically 20 to 30% too narrow, by our tests."], "values": {"filled_shells": {"Ba 5p": {"electrons_per_atom": 6.0, "centre_eV": -12.94, "lower_mark_eV": -13.2, "upper_mark_eV": -12.6}, "Y 4d": {"electrons_per_atom": 2.0, "centre_eV": null, "lower_mark_eV": null, "upper_mark_eV": -0.4}, "As 4s": {"electrons_per_atom": 1.7, "centre_eV": -8.78, "lower_mark_eV": -9.5, "upper_mark_eV": -8.6}, "As 4p": {"electrons_per_atom": 4.6, "centre_eV": -0.77, "lower_mark_eV": -1.7, "upper_mark_eV": -0.2}}, "shares_within_0.3_eV_of_the_valence_band_top_percent": {"As 4p": 75, "Ba 5d": 16, "Y 4d": 4, "the rest": 4}, "shares_within_0.3_eV_of_the_conduction_band_bottom_percent": {"Ba 5d": 55, "Y 4d": 34, "As 4p": 3, "As 4s": 1, "the rest": 6}, "shares_of_the_highest_filled_state_percent": {"As 4p": 83, "Ba 5d": 10, "Y 4d": 1, "the rest": 5}, "shares_of_the_lowest_empty_state_percent": {"Ba 5d": 59, "Y 4d": 34, "As 4p": 2, "the rest": 5}}, "structure": {"cell": {"a": 9.507, "b": 8.279, "c": 13.18, "beta": 94.72}, "sites": [["Ba", "4e", 0.0818, 0.1585, 0.1338], ["Ba", "4e", 0.3313, 0.7345, 0.796], ["Ba", "4e", 0.3969, 0.2318, 0.9221], ["Y", "4e", 0.1648, 0.594, 0.0569], ["As", "4e", 0.0999, 0.0469, 0.3674], ["As", "4e", 0.2638, 0.6026, 0.5175], ["As", "4e", 0.368, 0.0822, 0.6673]], "relaxed_in": "r²SCAN+rVV10", "starting_structure": "a calculated one from the Alexandria database"}, "ground_state": {"method": "r²SCAN+rVV10", "program": "our DFT code", "energy_above_hull_meV_per_atom": 74, "magnetic_order": "none"}, "notes_on_the_results": {"notes": ["Part of Y 4d lies far down, among the s bands, which pull its lower mark down to −8.0 eV, and can pull its centre too, which comes out at −1.55 eV, so neither is given as a value.", "The highest energy at which Ba 5p holds most of the states is −12.67 eV, and the next band begins 3.30 eV above that."]}, "run_times": {"this_property": ["Our DFT code, r²SCAN+rVV10 single point with density of states, 2 runs (28 atoms, 3×3×3 k-mesh, 210-point k-mesh for the density of states): 2.6 min each on 16 vCPUs (AMD EPYC).", "Of these, the runs added for the analysis of the shells (methods run: r²SCAN+rVV10) used 41 vCPU-minutes.", "Of these, the runs added for the analysis of the band edges (methods run: r²SCAN+rVV10) used 42 vCPU-minutes.", "A calculation may also rest on runs that weren't added for it."]}}